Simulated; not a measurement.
{"formula": "Er5Pd2In4", "space_group": "Pbam", "property": "relaxed structure and formation energy", "method": {"name": "r²SCAN", "program": "our DFT code", "known_error": "On compounds of trivalent lanthanides with 4f in the core in our tests, it missed measured volumes by 1.5% and five formation enthalpies by 0.1 eV per atom on average. Its competing phases and elements may have used any of our builds. Put on one zero, their energies agreed within 0.13 meV per atom in nine of ten, but about one magnetic run in fifty ended in another state."}, "notes": ["A learned potential took the relaxation's first steps, and DFT finished it. No distortion of lower symmetry was looked for, except any that an order of spins or orbitals brings, so the crystal may be unstable against one.", "The hull is built from a list of measured and predicted phases of these elements, in the same method. Most of those were relaxed by a learned potential and then loosely by DFT, which in a few left the potential's cell as it was.", "The states at the Fermi level are averaged over about 0.1 eV.", "A label such as Er1 counts that element's sites, in the structure's order.", "Our list of phases has no other structure of this formula, so none was compared.", "Er is calculated as trivalent, with its 4f electrons held in the core, so their moment and levels are left out. Its PAW file is pslibrary's, regenerated with an added f projector that was set by agreement with VASP.", "Holding 4f in the core leaves false steps in formation energy from one lanthanide to the next. The energy above the hull mostly cancels these steps. A frozen 4f shell overstates the lanthanides' contraction."], "structure": {"cell": {"a": 7.961, "b": 18.033, "c": 3.604}, "sites": [["Er", "2a", 0, 0, 0], ["Er", "4g", 0.1178, 0.4167, 0], ["Er", "4g", 0.2453, 0.2197, 0], ["Pd", "4h", 0.0295, 0.3045, 0.5], ["In", "4h", 0.0759, 0.8504, 0.5], ["In", "4h", 0.2089, 0.5681, 0.5]], "relaxed_in": "r²SCAN", "before_relaxation": {"source": "a calculated one from the Materials Project", "space_group": "Pbam", "cell": {"a": 8.096, "b": 18.211, "c": 3.604}, "sites": [["Er", "2a", 0, 0, 0], ["Er", "4g", 0.1118, 0.4178, 0], ["Er", "4g", 0.2399, 0.2201, 0], ["Pd", "4h", 0.0245, 0.3038, 0.5], ["In", "4h", 0.0822, 0.8511, 0.5], ["In", "4h", 0.2142, 0.5693, 0.5]]}}, "values": {"formation_energy_eV_per_atom": -0.808, "energy_above_hull_meV_per_atom": 0, "band_gap_eV": 0.0, "states_at_fermi_level_per_eV_per_atom": 0.56, "unenhanced_sommerfeld_coefficient_mJ_per_K2_per_mol_of_atoms": 1.31, "density_g_per_cm3": 9.68, "volume_Å3_per_atom": 23.52, "magnetic_order_without_4f_moments": "none", "dimensions_of_bonding": 3, "is_polar": false, "nearest_neighbours_Å": {"Er–Pd": 2.8, "Pd–In": 2.92, "Er–In": 3.18}, "neighbours": {"Er1": "8 In (4 at 3.18 and 4 at 3.30 Å) and 4 Er (2 at 3.39 and 2 at 3.60 Å) [cuboctahedron]", "Er2": "2 Pd at 2.80 Å (80° apart), 6 In (2 at 3.18, 2 at 3.26 and 2 at 3.35 Å) and 5 Er at 3.39 to 3.70 Å", "Er3": "4 Pd (2 at 2.92 and 2 at 2.93 Å), 6 In (4 at 3.29 and 2 at 3.37 Å) and 3 Er (2 at 3.60 and 1 at 3.70 Å)", "Pd": "6 Er (2 at 2.80, 2 at 2.92 and 2 at 2.93 Å) and 3 In (1 at 2.92, 1 at 2.98 and 1 at 3.25 Å)", "In1": "2 Pd at 2.92 and 3.25 Å, 8 Er at 3.26 to 3.37 Å and 3 In (1 at 3.27 and 2 at 3.60 Å)", "In2": "1 Pd at 2.98 Å, 8 Er (4 at 3.18, 2 at 3.29 and 2 at 3.35 Å) and 3 In (1 at 3.27 and 2 at 3.60 Å)"}, "shortest_distances_of_other_pairs_Å": {"Pd–Pd": 3.6}, "lowest_mixture_of_other_formulas": [{"formula": "Er11Pd4In9", "space_group": "Cmmm", "share_of_atoms": 0.935, "formation_energy_eV_per_atom": -0.794, "structure_is_by_analogy": true}, {"formula": "Er2Pd2In", "space_group": "P4/mbm", "share_of_atoms": 0.065, "formation_energy_eV_per_atom": -0.963, "structure_is_from": "the Materials Project"}], "energy_above_that_mixture_meV_per_atom": -4}, "notes_on_the_results": {"notes": ["The formation energy is relative to hcp Er (taken without spin, though weak 5d moments would lower that metal by about 20 meV per atom in r²SCAN with 4f frozen), fcc Pd (ferromagnetic in r²SCAN, unlike the real metal; the moments lower that metal by about 10 meV per Pd atom) and tetragonal In.", "The relaxed crystal is itself among the listed phases, one from the Materials Project, and the Materials Project or the COD lists a sample in its space group.", "No lower state came from starting with parallel or opposed spins."]}, "run_times": {"relaxation_and_ground_state": ["The learned potential PET-OMat, first guess at the structure, which DFT may not use (22 atoms): 12 s on 4 vCPUs (AMD EPYC).", "Our DFT code, r²SCAN single point, 3 runs (22 atoms): from 32 s (60 k-points, light settings) to 62 s (20 k-points, spin-polarised) on 4 vCPUs (AMD EPYC), summing to 2.2 min.", "Our DFT code, r²SCAN single point, 8 runs: from 18 s (22 atoms, 64 k-points, spin-polarised, light settings) to 2.4 min (44 atoms, 32 k-points, spin-polarised, light settings) on 16 vCPUs (AMD EPYC), summing to 6.2 min.", "Our DFT code, r²SCAN relaxation (22 atoms, 72 k-points, 5 steps): 19 s on 16 vCPUs (AMD EPYC).", "Our DFT code, r²SCAN single point with band energies (22 atoms, 96 k-points, bands at 118 k-points): 40 s on 16 vCPUs (AMD EPYC).", "Together these used 2.1 vCPU-hours."]}}